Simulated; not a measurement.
{"property": "hyperfine couplings of a paramagnetic defect, as ESR and ENDOR would see them", "host": "β-Ga₂O₃", "formula": "Ga2O3", "defect": "Fe on a site of Ga next to In on a site of Ga", "symbol": "Fe_Ga–In_Ga", "charge": 0, "spin_S": "5/2", "lies_on": "site 2 of Ga's 2 kinds (6 O at a mean 2.00 Å in the crystal) and site 2 of Ga's 2 kinds (6 O at a mean 2.00 Å in the crystal)", "method": "Every coupling is calculated by DFT, and not measured, in the plane-wave PAW program VASP 6.6.1 (a patched build), with the tensors as in Szász, Hornos, Marsman and Gali (Phys. Rev. B 88, 075202). Each is under its method's name: the screened hybrid HSE06; DD-PBE0, an unscreened hybrid with a share of 1/ε∞ = 0.265 of exact exchange (with ε∞ from r²SCAN in our DFT code); the meta-GGA r²SCAN; or the GGA PBEsol. With less exact exchange a trapped carrier tends to spread further. The cell has 170 sites, on r²SCAN's lattice from our DFT code, with the Γ point alone, a cutoff of 405 eV and the PAW files Fe_pv, Ga_d_GW, In_d and O. The starting structure and the spin came from an earlier search over sites, shapes and spins, in r²SCAN and HSE06 in our DFT code. HSE06 relaxed it at that spin, aiming at forces under 0.05 eV/Å. Each method was then made self-consistent at that one structure and spin, from HSE06's orbitals. The contact term includes VASP's perturbative term for the core's polarisation at Fe and O, which VASP finds with a GGA's potential in every method. It leaves out the frozen core's polarisation at Ga and In. No zero-field splitting is given, since this method can't give one for spins on heavier atoms or on separate anions. The calculation is scalar-relativistic, with no spin–orbit coupling, and so has no g shift and no orbital term. It has no vibrations either. Nuclear spins, moments and abundances are from EasySpin's table, after Stone (IAEA INDC(NDS)-0658 and 0650).", "lab_check": "For transition-metal guests' own nuclei, the method missed its check against 28 measured couplings: HSE06's median error in a coupling's size was 39%, with 8 within 30%. DD-PBE0's was 39%, r²SCAN's 51% and PBEsol's 48%. Even the 16 d³ and d⁵ ions of V to Fe, which have little orbital moment, were all too small in size in HSE06, by 30 to 57%. The 5 d⁷ and d⁸ ions of Co, Ni and Cu, whose orbital term is left out, were all too large, by 15 to 216%. For nuclei other than transition-metal guests' own, the method passed its check against 73 measured couplings of 45 centres: HSE06's median error in a coupling's size was 7%, with 65 within 30%. DD-PBE0's was 7%, r²SCAN's 10% and PBEsol's 19%. HSE06's median error in 16 measured quadrupole couplings' sizes was 8%, and 58 of 71 centres had the point group of their source's model. Signs weren't checked, and many of the measured values were read from abstracts or from others' tables. Another 8 measured centres have no finished calculation.", "known_error": "In tests in HSE06 on a few centres, the largest coupling of the atom with the most spin changed by up to 7% in a cell twice as large (5 centres, in SiC, AlN, Si₃N₄ and HfO₂), by up to 3% with a higher cutoff and finer grids (9 centres), and by under 1% when relaxed further (10). In the first two of those tests, weaker couplings changed by up to 11% and 6%. All of those were at the Γ point. For five more centres in smaller cells of InGaZnO₄, In₂O₃ and ZnO, three of them at a mean-value point, the higher cutoff and finer grids changed none by over 4%. In narrower gaps the spin reaches further, and the errors are larger: for Se⁺ in Si, in PBEsol, 512 sites on a mesh changed the nearest Si's coupling by about 20%, and a weaker one by over a factor of two. Each PAW file was tested on a few small radicals or free ions, against all-electron X2C in PySCF in the same functional, with the coupling's operator by our own code. Each isotope below has VASP's error in a for the worst test with s-like spin, and for the worst with pure p or d spin, whose a comes from polarisation alone, where there was such a test. Those errors are percentages of the all-electron HSE06 value, and a positive one lies on the side away from zero. With p or d spin, much of r²SCAN's and PBEsol's difference from HSE06 in a is this error in the core's treatment, so b and the atoms' spins compare the functionals more fairly. The field gradients weren't tested in that way. Quadrupole couplings of B, Zn, Ga, Ge and In may be somewhat off. Searching 61 defects again, with three times the random moves, found a lower state at 7 of their 183 stable charges (4%).", "definitions": "Couplings are for H = S·A·I, with the state's whole spin S, and include the sign of the isotope's magnetic moment. The isotropic part a is the contact term. The axial part b is half of the dipolar principal value of largest size, so an axial tensor has a + 2b along its axis and a − b across it. At g = 2, 28.0 MHz splits a line by 1 mT. Vzz is the electric field gradient's principal value of largest size, and η is |Vxx − Vyy|/|Vzz|. In the methods other than HSE06, b and Vzz are from the principal values whose axes lie nearest to HSE06's. An atom's spin is the net spin, in electrons, of all the space that is nearer to it than to any other atom, so a vacancy's is shared among its neighbours. The parts by angular momentum are those within its PAW sphere, which misses much of a diffuse orbital and can take in some of a neighbour's. Places are in Å from the defect's middle. They and the axes are in the Cartesian frame of the primitive cell below. A small v is a vacancy.", "notes": ["Spin lies in the d shell of Fe. Except in high-spin d⁵ and octahedral d³, the missing orbital term can change its couplings by up to a factor of three, or even their sign."], "structure_in_HSE06": {"in_words": "One Fe lies on a 6-fold site of Ga, with 6 O at 1.94 to 2.12 Å. One In lies on a 6-fold site of Ga, with 6 O at 2.08 to 2.19 Å. Those two atoms are 3.10 Å apart.", "atoms_as_element_x_y_z_spin": ["Fe 0.00 1.55 0.00 4.31", "In 0.00 -1.55 0.00 0.00", "O 0.41 0.10 -1.23 0.14", "O 0.36 3.08 -1.16 0.14", "O -1.94 1.49 -0.33 0.10", "O 1.94 1.51 0.73 0.08", "O -2.05 -1.54 -0.36 0.00", "O 0.40 -3.21 -1.20 0.00", "O -0.15 3.06 1.44 0.07", "O -0.13 0.05 1.50 0.07", "O 2.01 -1.55 0.76 0.00", "O -0.14 -3.16 1.48 0.00"]}, "spin_on_all_atoms_by_element": {"HSE06": {"Fe": 4.31, "Ga": 0.04, "In": 0.0, "O": 0.66}, "DD-PBE0": {"Fe": 4.32, "Ga": 0.03, "In": 0.0, "O": 0.65}, "r²SCAN": {"Fe": 4.2, "Ga": 0.04, "In": 0.0, "O": 0.76}, "PBEsol": {"Fe": 4.05, "Ga": 0.06, "In": 0.01, "O": 0.88}}, "isotopes": {"⁵⁷Fe": {"I": "1/2", "γ/2π_MHz/T": 1.379, "natural_abundance_percent": 2.119, "tests_on_radicals": {"with pure d spin": {"all_electron_a_in_HSE06_MHz": -40.0, "VASP's_error_percent": {"HSE06": -3, "r²SCAN": 23, "PBEsol": 2}}}}, "¹¹⁵In": {"I": "9/2", "γ/2π_MHz/T": 9.386, "Q_barn": 0.77, "natural_abundance_percent": 95.71, "tests_on_radicals": {"with s-like spin": {"all_electron_a_in_HSE06_MHz": 3007, "VASP's_error_percent": {"HSE06": -3, "r²SCAN": 0, "PBEsol": 1}}, "with pure p spin": {"all_electron_a_in_HSE06_MHz": -489, "VASP's_error_percent": {"HSE06": -3, "r²SCAN": 2, "PBEsol": -2}}, "VASP's_error_in_b_in_HSE06_percent": 0}}, "¹⁷O": {"I": "5/2", "γ/2π_MHz/T": -5.774, "Q_barn": -0.0256, "natural_abundance_percent": 0.038, "tests_on_radicals": {"with s-like spin": {"all_electron_a_in_HSE06_MHz": -275, "VASP's_error_percent": {"HSE06": 3, "r²SCAN": 15, "PBEsol": 6}}, "with pure p spin": {"all_electron_a_in_HSE06_MHz": -58.8, "VASP's_error_percent": {"HSE06": 5, "r²SCAN": 69, "PBEsol": 19}}, "VASP's_error_in_b_in_HSE06_percent": 2}}, "⁶⁹Ga": {"I": "3/2", "γ/2π_MHz/T": 10.248, "Q_barn": 0.171, "natural_abundance_percent": 60.108, "tests_on_radicals": {"with s-like spin": {"all_electron_a_in_HSE06_MHz": 1783, "VASP's_error_percent": {"HSE06": -1, "r²SCAN": -3, "PBEsol": 0}}, "with pure p spin": {"all_electron_a_in_HSE06_MHz": -310, "VASP's_error_percent": {"HSE06": 22, "r²SCAN": 31, "PBEsol": 5}}, "VASP's_error_in_b_in_HSE06_percent": -2}}}, "about_the_shells": "No symmetry was imposed on the runs. The approximate point group has those of the crystal's operations that keep the nearby atoms within 0.07 Å (0.2 Å in a flexible network, if its bonds match), and the main spins and their couplings within 15%, in HSE06 or on a mesh if one was run. Spins and tensors are averaged over it, since the supercell and its k-point often have less symmetry than the defect. Where they split like nuclei by more than that, the group found is too low. A shell is the nuclei of one element that lie about as far from the defect's middle and whose principal values match within about 5% of the largest, by symmetry or by chance. Its values are their mean, and its place, neighbours and axis are those of one of them. Only the defect's own atoms, those with the most spin and the most strongly coupled are given, and none that lies nearly as close to the defect's image in the next cell. The values are for one frozen structure, whose spin can be gathered on fewer atoms than ESR finds. A real centre that hops or tunnels between like distortions shows their average, and one on another of the host's sites may differ.", "approximate_point_group": "C1", "shells": [{"nucleus": "⁵⁷Fe", "count": 1, "role": "the defect's own and the one with the most spin in HSE06", "place_Å": "0.00 1.55 0.00", "neighbours": "6 O at 1.94 to 2.12 Å", "spin_on_each_atom": {"HSE06": 4.306, "DD-PBE0": 4.319, "r²SCAN": 4.195, "PBEsol": 4.051}, "spin_in_its_sphere_in_HSE06": {"s": 0.012, "p": 0.021, "d": 4.236}, "isotropic_a_MHz": {"HSE06": -21.0, "DD-PBE0": -21.3, "r²SCAN": -16.8, "PBEsol": -16.5}, "core's_part_of_a_in_HSE06_MHz": -30.0, "axial_b_MHz": {"HSE06": 0.08, "DD-PBE0": 0.07, "r²SCAN": 0.11, "PBEsol": 0.14}, "principal_values_in_HSE06_MHz": [-21.1, -21.0, -20.8], "axis_of_b_in_HSE06": "-0.04 1.00 0.03"}, {"nucleus": "¹¹⁵In", "count": 1, "role": "the defect's own", "place_Å": "0.00 -1.55 0.00", "from_the_nearest_atom_with_the_most_spin_Å": 3.1, "neighbours": "6 O at 2.08 to 2.19 Å", "spin_on_each_atom": {"HSE06": 0.002, "DD-PBE0": 0.002, "r²SCAN": 0.003, "PBEsol": 0.005}, "spin_in_its_sphere_in_HSE06": {"s": 0.001, "p": 0.001, "d": 0.001}, "isotropic_a_MHz": {"HSE06": 6.18, "DD-PBE0": 6.0, "r²SCAN": 8.21, "PBEsol": 13.2}, "axial_b_MHz": {"HSE06": 0.6, "DD-PBE0": 0.6, "r²SCAN": 0.62, "PBEsol": 0.73}, "principal_values_in_HSE06_MHz": [7.39, 5.75, 5.39], "axis_of_b_in_HSE06": "0.09 0.98 -0.19", "quadrupole_coupling_eQVzz/h_MHz": {"HSE06": 104, "DD-PBE0": 104, "r²SCAN": 97.6, "PBEsol": 96.9}, "η_in_HSE06": 0.26}, {"nucleus": "¹⁷O", "count": 1, "place_Å": "-1.94 1.49 -0.33", "from_the_nearest_atom_with_the_most_spin_Å": 1.97, "neighbours": "2 Ga at 1.84 Å and 1 Fe at 1.97 Å", "spin_on_each_atom": {"HSE06": 0.104, "DD-PBE0": 0.103, "r²SCAN": 0.12, "PBEsol": 0.139}, "spin_in_its_sphere_in_HSE06": {"s": 0.009, "p": 0.079}, "isotropic_a_MHz": {"HSE06": -15.8, "DD-PBE0": -15.8, "r²SCAN": -18.1, "PBEsol": -17.1}, "core's_part_of_a_in_HSE06_MHz": 2.53, "axial_b_MHz": {"HSE06": -1.93, "DD-PBE0": -1.94, "r²SCAN": -1.84, "PBEsol": -1.49}, "principal_values_in_HSE06_MHz": [-19.7, -15.1, -12.7], "axis_of_b_in_HSE06": "0.99 0.01 0.15", "quadrupole_coupling_eQVzz/h_MHz": {"HSE06": 6.01, "DD-PBE0": 6.01, "r²SCAN": 5.75, "PBEsol": 5.61}, "η_in_HSE06": 0.14}, {"nucleus": "¹⁷O", "count": 1, "place_Å": "0.35 3.08 -1.16", "from_the_nearest_atom_with_the_most_spin_Å": 1.95, "neighbours": "2 Ga at 1.83 to 1.94 Å and 1 Fe at 1.95 Å", "spin_on_each_atom": {"HSE06": 0.139, "DD-PBE0": 0.137, "r²SCAN": 0.159, "PBEsol": 0.181}, "spin_in_its_sphere_in_HSE06": {"s": 0.008, "p": 0.11}, "isotropic_a_MHz": {"HSE06": -13.6, "DD-PBE0": -13.6, "r²SCAN": -15.9, "PBEsol": -13.5}, "core's_part_of_a_in_HSE06_MHz": 3.68, "axial_b_MHz": {"HSE06": -2.6, "DD-PBE0": -2.61, "r²SCAN": -2.59, "PBEsol": -2.18}, "principal_values_in_HSE06_MHz": [-18.8, -12.5, -9.5], "axis_of_b_in_HSE06": "0.27 0.81 -0.53", "quadrupole_coupling_eQVzz/h_MHz": {"HSE06": 4.21, "DD-PBE0": 4.21, "r²SCAN": 3.94, "PBEsol": 3.79}, "η_in_HSE06": 0.81}, {"nucleus": "¹⁷O", "count": 1, "place_Å": "0.41 0.10 -1.23", "from_the_nearest_atom_with_the_most_spin_Å": 1.94, "neighbours": "1 Ga at 1.82 Å, 1 Fe at 1.94 Å and 1 In at 2.10 Å", "spin_on_each_atom": {"HSE06": 0.14, "DD-PBE0": 0.138, "r²SCAN": 0.16, "PBEsol": 0.182}, "spin_in_its_sphere_in_HSE06": {"s": 0.009, "p": 0.109}, "isotropic_a_MHz": {"HSE06": -14.1, "DD-PBE0": -14.1, "r²SCAN": -16.5, "PBEsol": -14.2}, "core's_part_of_a_in_HSE06_MHz": 3.64, "axial_b_MHz": {"HSE06": -2.33, "DD-PBE0": -2.34, "r²SCAN": -2.29, "PBEsol": -1.88}, "principal_values_in_HSE06_MHz": [-18.8, -12.9, -10.7], "axis_of_b_in_HSE06": "-0.33 0.77 0.54", "quadrupole_coupling_eQVzz/h_MHz": {"HSE06": 3.9, "DD-PBE0": 3.9, "r²SCAN": 3.66, "PBEsol": 3.61}, "η_in_HSE06": 0.75}, {"nucleus": "¹⁷O", "count": 1, "place_Å": "1.94 1.51 0.73", "from_the_nearest_atom_with_the_most_spin_Å": 2.07, "neighbours": "3 Ga at 1.86 to 2.09 Å and 1 Fe at 2.07 Å", "spin_on_each_atom": {"HSE06": 0.085, "DD-PBE0": 0.084, "r²SCAN": 0.094, "PBEsol": 0.102}, "spin_in_its_sphere_in_HSE06": {"s": 0.006, "p": 0.067}, "isotropic_a_MHz": {"HSE06": -9.89, "DD-PBE0": -9.89, "r²SCAN": -11.3, "PBEsol": -9.93}, "core's_part_of_a_in_HSE06_MHz": 2.25, "axial_b_MHz": {"HSE06": -2.97, "DD-PBE0": -2.96, "r²SCAN": -3.14, "PBEsol": -3.06}, "principal_values_in_HSE06_MHz": [-15.8, -7.03, -6.8], "axis_of_b_in_HSE06": "0.91 -0.01 0.41", "quadrupole_coupling_eQVzz/h_MHz": {"HSE06": -2.71, "DD-PBE0": -2.71, "r²SCAN": -2.62, "PBEsol": -2.67}, "η_in_HSE06": 0.38}, {"nucleus": "¹⁷O", "count": 1, "place_Å": "-0.15 3.06 1.44", "from_the_nearest_atom_with_the_most_spin_Å": 2.1, "neighbours": "3 Ga at 1.86 to 2.07 Å and 1 Fe at 2.10 Å", "spin_on_each_atom": {"HSE06": 0.073, "DD-PBE0": 0.072, "r²SCAN": 0.082, "PBEsol": 0.089}, "spin_in_its_sphere_in_HSE06": {"s": 0.006, "p": 0.057}, "isotropic_a_MHz": {"HSE06": -9.47, "DD-PBE0": -9.47, "r²SCAN": -10.9, "PBEsol": -9.83}, "core's_part_of_a_in_HSE06_MHz": 1.89, "axial_b_MHz": {"HSE06": -2.58, "DD-PBE0": -2.58, "r²SCAN": -2.7, "PBEsol": -2.59}, "principal_values_in_HSE06_MHz": [-14.6, -6.96, -6.82], "axis_of_b_in_HSE06": "0.00 0.77 0.64", "quadrupole_coupling_eQVzz/h_MHz": {"HSE06": -2.67, "DD-PBE0": -2.66, "r²SCAN": -2.59, "PBEsol": -2.64}, "η_in_HSE06": 0.47}, {"nucleus": "⁶⁹Ga", "count": 1, "place_Å": "-0.11 0.00 -2.97", "from_the_nearest_atom_with_the_most_spin_Å": 3.35, "neighbours": "4 O at 1.82 to 1.85 Å", "spin_on_each_atom": {"HSE06": 0.007, "DD-PBE0": 0.007, "r²SCAN": 0.009, "PBEsol": 0.011}, "spin_in_its_sphere_in_HSE06": {"s": 0.002, "p": 0.004, "d": 0.003}, "isotropic_a_MHz": {"HSE06": 7.16, "DD-PBE0": 7.01, "r²SCAN": 9.18, "PBEsol": 12.1}, "axial_b_MHz": {"HSE06": 0.89, "DD-PBE0": 0.89, "r²SCAN": 0.96, "PBEsol": 1.09}, "principal_values_in_HSE06_MHz": [8.95, 6.55, 5.98], "axis_of_b_in_HSE06": "0.29 0.08 0.95", "quadrupole_coupling_eQVzz/h_MHz": {"HSE06": 12.9, "DD-PBE0": 12.9, "r²SCAN": 12.6, "PBEsol": 12.7}, "η_in_HSE06": 0.72}], "agreement_between_methods": {"about": "Each is against HSE06. The overlap is 1 − Σ|s − s′|/Σ(|s| + |s′|) over all atoms, and is 1 where their spins are the same. The counts and the mean are over the shells above that have a principal value of 5 MHz or more in HSE06, and the mean is of the changes' sizes, in the principal value whose axis lies nearest to that of HSE06's largest. DD-PBE0 has nearly HSE06's share of exact exchange in this host, so their agreement is little test.", "DD-PBE0": {"overlap_of_the_atoms'_spins": 1.0, "shells_with_the_same_sign_of_a": "8 of 8", "same_strongest_shell": true, "mean_change_in_the_largest_principal_value_percent": 1}, "r²SCAN": {"overlap_of_the_atoms'_spins": 0.98, "shells_with_the_same_sign_of_a": "8 of 8", "same_strongest_shell": false, "mean_change_in_the_largest_principal_value_percent": 16}, "PBEsol": {"overlap_of_the_atoms'_spins": 0.95, "shells_with_the_same_sign_of_a": "8 of 8", "same_strongest_shell": false, "mean_change_in_the_largest_principal_value_percent": 24}}, "host_crystal": {"space_group": "C2/m", "primitive_cell_Å": ["0.0000 3.0398 0.0000", "-1.3888 0.0000 5.6410", "6.1283 -1.5199 0.0022"], "supercell_matrix": [[-2, -2, -1], [-4, 1, 0], [1, -1, -2]], "nearest_image_Å": 12.6}, "run_times": ["a rough start in PBEsol or PBEsol+U, an HSE06 relaxation, and the couplings in HSE06 and then in the three other methods, in VASP (170 atoms): 6,109 s on 32 vCPUs (Intel Xeon)."]}